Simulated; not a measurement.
{"film": "amorphous In–Zn oxide (In:Zn = 5:1)", "defect": "one added H", "series": "Added H atoms in amorphous In–Zn oxide (In:Zn = 5:1), from site to site", "method": "Plane-wave PAW DFT in our DFT code, at the one k-point (¼, ¼, ¼) and at the film's own fixed lattice. r²SCAN found the structures, with the middle of a smooth cutoff at 330 eV in the searches and then at 540 eV. HSE06, DD-PBE0 and HISS are single points at those structures, at 510 eV. DD-PBE0 has 1/ε∞ = 0.244 of exact exchange, by the film's calculated ε∞, and HISS is a double range-separated hybrid. An even number of electrons was relaxed without spin, and then tested for a lower magnetic state in r²SCAN, but in the hybrids only at saddles with a narrow gap. \"HSE06, relaxed\" is no single point, but has each structure converged again in HSE06. At each charge DFT relaxed starting structures about the site, and for a full shell that stayed there a learned potential proposed more. The lowest form at the site was taken, which needn't be the lowest in the cell. Where hops were searched, it then settled, step by step, into any lower minimum that it reaches with its electrons kept, either over less than 0.2 eV or, if that minimum is no hop away, by a way no higher than its lowest hop. Values are for the settled form unless they say otherwise. H was searched throughout one sphere, of radius 3.5 Å about an O, so its forms lie at different places. At +1 it's a hydroxyl. At −1 it was searched as H⁻ on metal, and separately as a hydroxyl beside two electrons that metals trap within 4.2 Å of the H, and a level takes the lower of those in each method unless it says otherwise. That second search mostly began by drawing two metals together as the O between them made way. It had no learned potential, hops or settling, so how fast its form arises is unknown, and charge 0 wasn't started from it. A hop moves an O or H by over 1.5 Å to another site, or changes what an H is bonded to. It keeps any trapped electrons at every minimum and saddle on its way, and in r²SCAN has a barrier back of at least 0.15 eV. Its barrier is r²SCAN's highest saddle over the start, with no zero-point energy or correction for images. Where it has several, those within 0.1 eV of that one were tested too, and some lower ones, as where its prefactor is large. Its rate adds the waiting time over any of them that lengthens the wait by a quarter or more in some method. An untested one may still be the slowest. A rate is along that one way, and counts no time in any minimum but the start. A hop's end may fall further. A single hop may be undone, so these aren't the activation energies of diffusion. Climbing-image nudged elastic bands (NEBs) ran towards the likeliest neighbouring minima. A saddle was sought at each hump, and any that converged was relaxed down both sides, until saddles, or NEBs with no hump, joined the two ends, or a few rounds had run. The lowest hops found are given, with each sort of end in turn. Rates are from harmonic transition-state theory with quantum modes and no thermal expansion, times Skodje and Truhlar's tunnelling factor for a parabolic barrier. A prefactor is one saddle's rate divided by exp(−barrier/kT), so it includes the zero-point energy, which the barrier leaves out. Every method's rate has r²SCAN's prefactor, in which any other mode within 15 cm⁻¹ of zero counts as 15. The modes are the whole cell's, at the lower cutoff. Structures and charges are r²SCAN's. In, Ga and Zn count as bonded to O within 2.65, 2.35 and 2.5 Å, and to H within 2.45, 2.2 and 2.25. A bond to O is broken or made if it passes that by 0.15 Å on both sides. Coordinates are in Å from the O, the vacant site, the H or the middle of two H.", "film's_making": "The film is modelled by 7 cubic, periodic and stoichiometric cells of 174 atoms, with no surface and no hydrogen of their own. A learned potential cooled each from a melt, at 30 K/ps from 1,900 to 700 K, at no pressure. Most compositions were cooled more slowly, but those like this one then tend to crystallise. 1 more of this film's cells was dropped for beginning to crystallise. r²SCAN relaxed the cells to zero pressure, though a cube keeps a shear stress of about 1 GPa, and aged them: it put a vacancy (neutral, and +2) or a proton at each O, or a hydride beside each metal atom, relaxed, undid that and relaxed again, and kept any form that was over 0.04 eV lower with no O–O or metal–metal bond. A wider search can still find lower ones. A sputtered or ALD film isn't made so, and its structure may differ.", "known_errors": "At 34 sites r²SCAN's search was repeated with twice the effort and another seed. Of their 50 lowest barriers, 37 stayed within 0.05 eV. The rest moved by a median of 24%, and three several-fold, mostly as the defect began in another form. At the full cutoff and with opposite finite differences, 12 hops' r²SCAN prefactors moved by 0.08 of a decade (root mean square; 20%), but the harmonic approximation itself wasn't tested. Converged again in cells eight times as large, in r²SCAN at the lower cutoff, 61 barriers moved by 0.10 eV (root mean square; 12% of their mean), and most where the defect rearranges the film widely. Nine more had saddles whose filled level lay over r²SCAN's conduction edge or within 0.3 eV of it, and at least four of those ionised. Even with their electrons kept at the defect, the nine fell by 25% on average (17% in HSE06 at those structures), and two by over 75%. At the same structures, 31 r²SCAN barriers differed in VASP by 0.05 eV (root mean square; 6%). Against the RPA at the same structures, 36 barriers of defects with H were on average 12% lower in r²SCAN, and 7 to 8% in HSE06 and DD-PBE0, while HISS's scattered by 12%. For 24 of bare vacancies, the root mean square difference was 5% in HSE06 and DD-PBE0, 10% in r²SCAN and 14% in HISS. ", "lab_check": "We found no measurement of single hops in a film, or of H⁻'s, so only H⁺'s long-range diffusion was tested. For H⁺ in crystalline In₂O₃, HSE06's diffusivity at 450 °C was 6 times the measured one, within our bar of 30 times, but its activation energy was 44% (0.21 eV) too high, which misses our bar of 25%. In amorphous InGaZnO₄, HSE06's diffusivity (a geometric mean of eight cells) was off from four measured ones by a factor of 12 (from the logarithms' root mean square), within the bar of 30, being about 12 times too low at 100 °C and 19 times too high at 400. Its activation energy was 54% (0.44 eV) over the slope through those four, which misses the bar of 25%, and the other methods' were 46 to 68% over. The search was widened after the first comparison, in which HSE06 had a factor of 14 and 61%. The four are from one study, by way of a later paper's figure, of films rich in H whose ratio we took to be 1:1:1, and don't lie on one line: deuterium's slope up to 200 °C is 0.89 eV, and H's from 300 °C is 1.29. In crystalline ZnO, where we set no bar as measured slopes disagree, HSE06's diffusivity at 300 °C was about 85 times two measured ones, which traps may lower. Models of films' anneals and transistors' drift that were built on like calculations have missed their tests against measurements.", "cell": {"atoms": "In60 Zn12 O102", "side_Å": 13.3, "film's_density_g/cm³": 6.63}, "site": "cell 1, site 140, an O that was chosen at random, apart from its cell's others", "charges": [{"charge": "+1", "start": {"hydrogen_is": "a hydroxyl", "hydrogen": [{"nearest_O_Å": 0.995, "next_O_Å": 1.74, "between_those_O_Å": 2.73, "nearest_O's_metals": "In at 2.20 Å (6 O), In at 2.23 Å (6 O), In at 2.29 Å (6 O)", "Bader_charge_e": 0.61}]}, "search": "16 relaxations at neighbouring places, 28 NEBs and 26 saddles", "hops": [{"hop": "the proton moves to another O", "saddles_on_the_way": 1, "H_moves_Å": [1.44], "film's_change": {"furthest_move": "O by 0.59 Å", "move_over_0.5_Å": "1 O", "bonds_broken": "1 In–O and 1 Zn–O", "bonds_made": "1 In–O"}, "saddle": {"its_unstable_mode_moves_most": "H", "hydrogen": [{"nearest_O_Å": 1.221, "next_O_Å": 1.3, "between_those_O_Å": 2.46, "nearest_O's_metals": "In at 2.18 Å (6 O), In at 2.21 Å (6 O), In at 2.23 Å (6 O)", "Bader_charge_e": 0.59}], "atoms_within_3.5_Å_of_the_moving_H_xyz": "H 0.00 0.00 0.00; O 0.04 -0.54 1.10; O -0.50 0.80 -0.89; In -1.40 1.10 1.21; O 2.24 -0.44 -1.13; In -1.32 -2.24 0.67; O -0.75 -2.16 -1.44; In 1.45 1.29 -2.01; O -2.79 -0.64 0.72; In -1.51 -0.20 -2.65; O 0.05 2.52 1.80; In 1.43 -0.49 2.82; In 1.29 -1.97 -2.18; O 0.59 -0.15 -3.32; In 3.47 0.01 0.39", "imaginary_wavenumber_cm⁻¹": 1291}, "end": {"hydrogen_is": "a hydroxyl", "hydrogen": [{"nearest_O_Å": 0.981, "next_O_Å": 2.03, "between_those_O_Å": 2.81, "nearest_O's_metals": "In at 2.26 Å (6 O), In at 2.37 Å (6 O), In at 2.51 Å (6 O)", "Bader_charge_e": 0.59}]}, "end_over_the_start_eV": {"r²SCAN": 0.59, "HSE06": 0.56, "DD-PBE0": 0.56, "HISS": 0.5, "HSE06, relaxed": 0.57}, "barrier_eV": {"r²SCAN": 1.09, "HSE06": 1.14, "DD-PBE0": 1.14, "HISS": 1.22, "HSE06, relaxed": 1.15}, "barrier's_range_across_methods": {"eV": 0.13, "percent_of_their_mean": 11}, "zero-point_change_eV": -0.13, "rates": {"100 °C": {"prefactor_THz": 740.0, "log10_of_the_rate_per_second": {"r²SCAN": 0.2, "HSE06": -0.5, "DD-PBE0": -0.5, "HISS": -1.6, "HSE06, relaxed": -0.7}, "range_in_decades": 1.8, "H's_rate_over_D's": 7.4}, "250 °C": {"prefactor_THz": 130.0, "log10_of_the_rate_per_second": {"r²SCAN": 3.7, "HSE06": 3.2, "DD-PBE0": 3.2, "HISS": 2.4, "HSE06, relaxed": 3.0}, "range_in_decades": 1.2, "H's_rate_over_D's": 3.4}, "400 °C": {"prefactor_THz": 64.0, "log10_of_the_rate_per_second": {"r²SCAN": 5.7, "HSE06": 5.3, "DD-PBE0": 5.3, "HISS": 4.7, "HSE06, relaxed": 5.2}, "range_in_decades": 1.0, "H's_rate_over_D's": 2.5}}}, {"hop": "the proton moves to another O", "saddles_on_the_way": 1, "H_moves_Å": [2.11], "film's_change": {"furthest_move": "O by 0.38 Å"}, "saddle": {"its_unstable_mode_moves_most": "H", "hydrogen": [{"nearest_O_Å": 1.229, "next_O_Å": 1.24, "between_those_O_Å": 2.44, "nearest_O's_metals": "In at 2.22 Å (5 O), In at 2.22 Å (5 O), In at 2.36 Å (6 O)", "Bader_charge_e": 0.59}], "atoms_within_3.5_Å_of_the_moving_H_xyz": "H 0.00 0.00 0.00; O 0.02 -1.23 -0.01; O -0.37 1.18 -0.01; In -1.97 -0.23 -0.77; In 1.07 1.54 1.57; O 2.44 0.39 0.26; In 2.13 -1.46 -0.64; In -0.75 -1.66 2.03; O -0.04 0.14 2.75; O -2.65 -1.13 1.04; O -1.26 -0.13 -2.81; O 1.70 1.65 -2.41; In -1.64 2.97 -0.33", "imaginary_wavenumber_cm⁻¹": 1088}, "end": {"hydrogen_is": "a hydroxyl", "hydrogen": [{"nearest_O_Å": 0.992, "next_O_Å": 1.76, "between_those_O_Å": 2.69, "nearest_O's_metals": "In at 2.27 Å (5 O), In at 2.27 Å (5 O), In at 2.48 Å (6 O)", "Bader_charge_e": 0.59}]}, "end_over_the_start_eV": {"r²SCAN": 1.18, "HSE06": 1.15, "DD-PBE0": 1.15, "HISS": 1.13, "HSE06, relaxed": 1.16}, "barrier_eV": {"r²SCAN": 1.39, "HSE06": 1.4, "DD-PBE0": 1.41, "HISS": 1.46, "HSE06, relaxed": 1.41}, "barrier's_range_across_methods": {"eV": 0.07, "percent_of_their_mean": 5}, "zero-point_change_eV": -0.14, "rates": {"100 °C": {"prefactor_THz": 1000.0, "log10_of_the_rate_per_second": {"r²SCAN": -3.7, "HSE06": -3.9, "DD-PBE0": -4.0, "HISS": -4.7, "HSE06, relaxed": -4.0}, "range_in_decades": 0.9, "H's_rate_over_D's": 4.0}, "250 °C": {"prefactor_THz": 290.0, "log10_of_the_rate_per_second": {"r²SCAN": 1.1, "HSE06": 1.0, "DD-PBE0": 0.9, "HISS": 0.4, "HSE06, relaxed": 0.9}, "range_in_decades": 0.7, "H's_rate_over_D's": 2.8}, "400 °C": {"prefactor_THz": 160.0, "log10_of_the_rate_per_second": {"r²SCAN": 3.8, "HSE06": 3.7, "DD-PBE0": 3.7, "HISS": 3.3, "HSE06, relaxed": 3.7}, "range_in_decades": 0.5, "H's_rate_over_D's": 2.2}}}, {"hop": "the proton moves to another O", "saddles_on_the_way": 1, "H_moves_Å": [2.59], "film's_change": {"furthest_move": "O by 0.41 Å", "bonds_broken": "1 In–O", "bonds_made": "1 In–O"}, "saddle": {"its_unstable_mode_moves_most": "H", "hydrogen": [{"nearest_O_Å": 1.126, "next_O_Å": 1.35, "between_those_O_Å": 2.41, "nearest_O's_metals": "In at 2.06 Å (4 O), In at 2.09 Å (6 O), In at 2.35 Å (6 O)", "Bader_charge_e": 0.61}], "atoms_within_3.5_Å_of_the_moving_H_xyz": "H 0.00 0.00 0.00; O -0.41 1.02 0.24; O -0.15 -1.32 -0.23; In -2.06 -0.47 -0.53; O 2.30 -0.08 0.76; In 0.80 -1.94 1.50; In 0.24 1.53 2.12; In 0.07 2.79 -0.76; O -0.01 -0.45 2.88; In 2.57 -1.23 -1.02; O 1.50 1.47 -2.25; O -1.62 -0.27 -2.63; O -2.72 -0.93 1.57", "imaginary_wavenumber_cm⁻¹": 603}, "end": {"hydrogen_is": "a hydroxyl", "hydrogen": [{"nearest_O_Å": 0.987, "next_O_Å": 1.86, "between_those_O_Å": 2.74, "nearest_O's_metals": "In at 2.17 Å (6 O), In at 2.17 Å (5 O), In at 2.23 Å (6 O)", "Bader_charge_e": 0.6}]}, "end_over_the_start_eV": {"r²SCAN": 0.6, "HSE06": 0.61, "DD-PBE0": 0.61, "HISS": 0.61, "HSE06, relaxed": 0.6}, "barrier_eV": {"r²SCAN": 1.49, "HSE06": 1.46, "DD-PBE0": 1.47, "HISS": 1.5, "HSE06, relaxed": 1.44}, "barrier's_range_across_methods": {"eV": 0.06, "percent_of_their_mean": 4}, "zero-point_change_eV": -0.1, "rates": {"100 °C": {"prefactor_THz": 290.0, "log10_of_the_rate_per_second": {"r²SCAN": -5.7, "HSE06": -5.3, "DD-PBE0": -5.4, "HISS": -5.9, "HSE06, relaxed": -5.0}, "range_in_decades": 0.8, "H's_rate_over_D's": 3.2}, "250 °C": {"prefactor_THz": 120.0, "log10_of_the_rate_per_second": {"r²SCAN": -0.3, "HSE06": 0.0, "DD-PBE0": -0.1, "HISS": -0.4, "HSE06, relaxed": 0.2}, "range_in_decades": 0.6, "H's_rate_over_D's": 2.3}, "400 °C": {"prefactor_THz": 74.0, "log10_of_the_rate_per_second": {"r²SCAN": 2.7, "HSE06": 2.9, "DD-PBE0": 2.9, "HISS": 2.6, "HSE06, relaxed": 3.1}, "range_in_decades": 0.4, "H's_rate_over_D's": 1.9}}}]}, {"charge": "−1", "start": {"hydrogen_is": "H on metal", "hydrogen": [{"nearest_O_Å": 2.49, "its_metals": "Zn at 1.65 Å (3 O), In at 1.90 Å (4 O)", "Bader_charge_e": -0.41}]}, "search": "22 relaxations at neighbouring places, 11 NEBs and 17 saddles", "ionising": "It can give electrons to the conduction band, as it becomes a hydroxyl. In r²SCAN the lowest such way found has its top 0.65 eV over the start. That is only an upper bound, and has no rate, since the band lies well over its true edge at this k-point.", "hops": [{"hop": "H moves among the metals", "saddles_on_the_way": 1, "H_moves_Å": [2.65], "film's_change": {"furthest_move": "O by 1.07 Å", "move_over_0.5_Å": "5 O", "bonds_broken": "2 In–O", "bonds_made": "2 In–O and 2 Zn–O"}, "saddle": {"its_unstable_mode_moves_most": "H", "hydrogen": [{"nearest_O_Å": 2.415, "its_metals": "In at 1.87 Å (4 O), In at 2.26 Å (4 O)", "Bader_charge_e": -0.39}], "atoms_within_3.5_Å_of_the_moving_H_xyz": "H 0.00 0.00 0.00; In 0.07 -0.53 -1.79; In -0.74 0.66 2.02; O 1.73 -1.45 -0.85; O -1.69 0.65 -1.61; O -1.80 -1.02 1.52; Zn 0.27 -2.61 0.26; O 1.30 0.35 2.27; O -0.28 2.53 1.21; O -1.27 -2.97 -0.94; In 1.98 2.20 1.74; O 3.11 1.60 -0.01", "imaginary_wavenumber_cm⁻¹": 148}, "end": {"hydrogen_is": "H on metal", "hydrogen": [{"nearest_O_Å": 2.467, "its_metals": "In at 1.91 Å (4 O), In at 1.93 Å (5 O)", "Bader_charge_e": -0.41}]}, "end_over_the_start_eV": {"r²SCAN": -0.32, "HSE06": -0.24, "DD-PBE0": -0.25, "HISS": -0.12, "HSE06, relaxed": -0.24}, "barrier_eV": {"r²SCAN": 0.55, "HSE06": 0.61, "DD-PBE0": 0.61, "HISS": 0.76, "HSE06, relaxed": 0.61}, "barrier's_range_across_methods": {"eV": 0.22, "percent_of_their_mean": 35}, "zero-point_change_eV": -0.09, "rates": {"100 °C": {"prefactor_THz": 180.0, "log10_of_the_rate_per_second": {"r²SCAN": 6.9, "HSE06": 6.0, "DD-PBE0": 6.0, "HISS": 3.9, "HSE06, relaxed": 6.0}, "range_in_decades": 3.0, "H's_rate_over_D's": 1.6}, "250 °C": {"prefactor_THz": 120.0, "log10_of_the_rate_per_second": {"r²SCAN": 8.8, "HSE06": 8.1, "DD-PBE0": 8.2, "HISS": 6.7, "HSE06, relaxed": 8.2}, "range_in_decades": 2.1, "H's_rate_over_D's": 1.4}, "400 °C": {"prefactor_THz": 94.0, "log10_of_the_rate_per_second": {"r²SCAN": 9.9, "HSE06": 9.4, "DD-PBE0": 9.4, "HISS": 8.3, "HSE06, relaxed": 9.4}, "range_in_decades": 1.6, "H's_rate_over_D's": 1.3}}}]}], "note_on_the_runs": "A run of rough relaxations has up to four, with the time of all and the steps of the longest.", "run_times": ["rough r²SCAN relaxations of a search, in our DFT code, 10 runs (175 atoms): 159 to 602 s each on 8 vCPUs (AMD EPYC).", "rough r²SCAN bands, with their saddles and descents, in our DFT code, 39 runs (175 atoms): 152 to 2,140 s each on 8 vCPUs (AMD EPYC, Intel Xeon).", "r²SCAN saddle search and single point, in our DFT code, 5 runs (175 atoms): 343 to 537 s each on 8 vCPUs (AMD EPYC).", "single points in HSE06, DD-PBE0, HISS, with the search for lower states, in our DFT code, 8 runs (175 atoms): 38 to 42 s each on one H200.", "HSE06 saddle search and single point, in our DFT code, 4 runs (175 atoms): 28 to 52 s each on one H200.", "r²SCAN relaxation and single point, in our DFT code, 4 runs (175 atoms): 262 to 482 s each on 8 vCPUs (AMD EPYC).", "HSE06 relaxation and single point, in our DFT code, 4 runs (175 atoms): 21 to 26 s each on one H200.", "the whole cell's rough r²SCAN force constants, by finite differences, in our DFT code, 6 runs (175 atoms): 170 to 225 s each on one H200."]}